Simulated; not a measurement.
{"formula": "Cu2InAlS4", "space_group": "I-4", "property": "point defect", "of": {"defect": "Mg on Cu's site", "site": ["Cu", "2c", 0, 0.5, 0.25]}, "method": {"name": "r²SCAN supercell at one k-point, searched from several starting structures in PBEsol, corrected for its size, and set against HSE06's band edges", "program": "VASP 6.6.1, with our DFT code for the band edges and the permittivity, and pydefect 0.10.1 for the correction"}, "notes": ["Charges from +1 to −1 were calculated, in a supercell of 48 atoms whose images lie 10.1 Å apart. There, at one mean-value k-point, away from Γ, VASP relaxed twelve defect structures with PBEsol, and then, with r²SCAN, the best at each charge that the defect held. A relaxation stops, often at its first step in the second functional, once it is predicted to gain under 4 meV more in the first or 8 meV in the second, and that gain is counted. One that runs out of steps may have up to 50 meV left. The size correction (after Kumagai and Oba) uses a static permittivity of 9.2 to 9.7 by axis. Of two sites it is on the one that is lowest at a charge of +1, by 0.06 eV in PBEsol. Its other charges were started only there, and on another site its levels may differ.", "Only the nearest neighbours are listed, so longer bonds may be left out.", "The remaining notes are on the crystal's structure and ground state.", "r²SCAN puts Cu's and Ag's filled d levels too high, so such a compound's gap is typically 0.6 to 1.1 eV too narrow, and can close."], "values": {"host_band_gap_eV": 2.06, "stable_charges": [1, 0], "transition_levels": [{"charges": "+1/0", "above_valence_band_eV": 2.03, "below_conduction_band_eV": 0.03, "kind": "shallow donor"}], "formation_energy_with_fermi_level_at_valence_band_top_eV": {"+1": -0.68, "0": 1.35, "-1": 4.05}, "formation_energy_with_fermi_level_in_mid_gap_eV": 0.35, "growth_for_these_energies": {"favours_the_defect": "most", "chemical_potentials_from_elements_at_0_K_eV": {"Mg": -2.2, "Cu": 0.0}, "in_equilibrium_with": ["elemental Cu", "solid CuInS₂ from the Materials Project", "solid MgIn₂S₄ from the Materials Project"]}}, "structure": {"cell": {"a": 5.406, "c": 10.805}, "sites": [["Cu", "2a", 0, 0, 0], ["Cu", "2c", 0, 0.5, 0.25], ["In", "2b", 0, 0, 0.5], ["Al", "2d", 0, 0.5, 0.75], ["S", "8g", 0.2319, 0.2399, 0.8674]], "relaxed_in": "r²SCAN", "starting_structure": "a calculated one from the Materials Project"}, "ground_state": {"method": "r²SCAN", "program": "our DFT code", "energy_above_hull_meV_per_atom": 5, "magnetic_order": "none"}, "notes_on_the_results": {"notes": ["Aligned by the mean electrostatic potential, HSE06's valence-band top lies 0.77 eV below r²SCAN's, and its conduction-band bottom 0.10 eV above r²SCAN's, whose gap is 1.19 eV with the supercell's settings. Unless it is said below, a deep level stays put while those edges move, so its depth changes by that edge's shift.", "The level (+1/0) is shallow: no deeper state of its electron was found by a search that began in PBEsol, and a hydrogen-like model with a calculated band mass of 0.21 free-electron masses binds it by roughly 0.033 eV. No negative state was found to be stable in the gap (though the crossing (+1/−1) lies only 0.30 eV inside the conduction band).", "At a charge of +1, it has 4 S at 2.42 Å, where Cu had 4 S at 2.32 Å.", "At a charge of −1 it or the atoms near it can rearrange, but the best such structure that was found misses being stable by 0.63 eV where it comes nearest: it has 4 S at 2.40 to 2.47 Å, where Cu had 4 S at 2.32 Å, and one In atom has moved 0.8 Å away from the defect's site.", "These energies put the crystal 5 meV per atom above its competing phases of other formulas, which is within the functional's error, so it is taken as level with them, which narrows the chemical potentials' range or fixes them.", "With the Fermi level less than 0.68 eV above the valence-band top its energy is below zero, so it would form until it had pushed the Fermi level back."], "on_the_method": {"known_error": "Twenty donors' levels were 0.15 eV from measured ones on average, but the seven deeper than 0.1 eV were 0.4 off and the worst 1.4; formation energies were 0.5 eV off for Schottky and Frenkel pairs, nearly all in halides, and a like calculation of neutral oxygen vacancies was 0.8 eV off."}}, "run_times": {"this_property": ["Our DFT code, r²SCAN single point (8 atoms, 75 k-points): 6 s on 4 vCPUs (Intel Xeon 6975P-C).", "Our DFT code, HSE06 single point (8 atoms, 5×5×5 k-mesh): 42 s on 16 vCPUs (AMD EPYC).", "Our DFT code, r²SCAN single point with band energies (8 atoms, 128 k-points, bands at 4 k-points): 8 s on 4 vCPUs (AMD EPYC).", "Our DFT code, r²SCAN DFPT Γ-point phonons, permittivity and Born charges with their ground state (8 atoms, 128 k-points, further k-points of its own for the field's response): 32 s on 16 vCPUs (AMD EPYC 9R45).", "pydefect, finite-size charge corrections, 15 runs: 2 to 3 s each on 4 vCPUs (AMD EPYC), summing to 41 s.", "Its runs, timed or not, include those on the perfect crystal, and any on an element, but not those behind its hull of competing phases."]}}